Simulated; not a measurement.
{"formula": "FeSi", "space_group": "P2_13", "property": "a calculation that gave no result", "of": {"calculation": "a search for hops in a learned potential", "settings": {"ion": "Fe", "by": "interstitial"}}, "method": {"name": "a search for hops in a learned potential, for the crystal as relaxed in r²SCAN", "program": "UPET 0.3.1, and the DFT code"}, "notes": ["The remaining notes are on the crystal's structure and ground state.", "r²SCAN can give a metal moments that are too large, or that the real one lacks, and can choose the wrong order."], "caution": "The crystal's structure or ground state is in some doubt; see the notes after the results.", "structure": {"cell": {"a": 4.445}, "sites": [["Fe", "4a", 0.1109, 0.1109, 0.1109], ["Si", "4a", 0.4052, 0.4052, 0.4052]], "relaxed_in": "r²SCAN", "starting_structure": "a calculated one from the Materials Project"}, "ground_state": {"method": "r²SCAN", "program": "dft", "energy_above_hull_meV_per_atom": 0, "magnetic_order": "antiferromagnetic", "kind_of_order_is_decided_in_this_method": false}, "notes_on_the_results": {"notes": ["No barrier is given for interstitial Fe, since the search in the learned potential failed to reach the saddle of a hop that may decide the barrier. So DFT had no sound path to calculate. The search ran in the learned potential PET-OMat, in a supercell of 64 atoms that repeats every 8.9 Å, with the crystal's lattice held. The interstitial and its saddles were then relaxed again in a cell of 256 atoms (15.4 Å), whose energies are given. The interstitial can rest in several forms. Form A is at (0.14, 0.36, 0.64), with 3 Si at 2.04 Å and 4 Fe at 2.12 to 2.41 Å. Form B, which is 0.53 eV higher, is at (0.11, 0.14, 0.70), with 3 Si at 2.07 to 2.33 Å and 2 Fe at 2.08 to 2.11 Å (1 atom of Si has moved 1.1 Å). Energies are counted from the interstitial's lowest form. The interstitial's lowest hops are one from form A to form B, of 1.78 Å, with its saddle at 1.15 eV; one from form B to form B, in which 2 atoms move together, by 1.71 and 1.71 Å, at 1.26 eV. Of 10 candidate hops, 2 were followed to a saddle. As the potential relaxes them, without DFT, the hops that it followed to a saddle cross the crystal in all three directions at 1.26 eV, which is at best an upper limit. That figure doesn't count as a value. Halfway along, and roughly relaxed by the potential in the smaller cell, 2 hops whose saddles weren't reached lie at 0.42 eV (though its saddle is probably over 0.57) and 0.43 eV (though its saddle is probably over 0.57). The search broke down there, so that is no result. Every barrier, place, length and energy here, but the perfect crystal's, comes from structures that the learned potential relaxed and DFT didn't. Fixed settings of the search for hops, unless a run says otherwise: BFGS relaxes the defect's forms to 0.015 eV/Å or for 150 steps, whichever comes first. Each hop is first relaxed halfway along, in up to 5 of the roomiest ways past the atoms in between. Only hops that may bear on a barrier, and a few more, get a band, by one of those ways. Another way gets one only if its middle lies below that band's top, so a lower way can be missed. A band starts with 5 to 9 images between its ends, and has springs of 1 eV/Å² and the improved tangent. FIRE moves it to 0.3 eV/Å or for 25 steps, and then, with its top image climbing and looser limits for the others, to 0.04 eV/Å or for 80 steps. A band that passes a resting place is split there. A top image that hasn't settled is then moved on its own, by BFGS. A hop is given up if its ends relax to other places, if over 0.12 eV/Å is left on its top image, or if an atom jumps over 2.2 Å between images. In a larger cell BFGS relaxes each form and saddle to 0.01 eV/Å or for 110 steps, with a saddle kept from moving along its band. Any band still running 120 minutes into the search is stopped, and so is any relaxation at 180 minutes. Within one search, any second potential only recalculates the energies, with no atom moved, and its figures aren't given here.", "The remaining notes are on the crystal's structure and ground state.", "The magnetic order is undecided, since the lowest states are too close to rank with confidence.", "In its magnetic order, a distortion strains the crystal by up to 1.5% and shifts atoms by up to 0.05 Å, which is averaged out in the structure that is given."]}, "run_times": {"this_calculation": ["The learned potential PET-OMat, relaxations and nudged elastic bands for an interstitial's hops, then single points of the smaller cell in MACE-MPA-0 (65 atoms, at least 2 paths, minima and saddles relaxed again with 257 atoms): 5.5 min on 16 vCPUs (AMD EPYC)."]}}